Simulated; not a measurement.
{"formula": "NaSrInCl6", "space_group": "P-31c", "property": "orbital make-up of the electronic states", "method": {"name": "r²SCAN+rVV10, with Löwdin's projections of the states", "program": "our DFT code", "known_error": "In our tests on 61 crystals, our DFT code and VASP agreed within 0.05 eV on a centre and 1 point on a share nine times in ten, but another choice of orbitals often changes a share by 10 to 60% of itself, and typically moves a centre by 0.1 eV, or by 0.3 for an early metal's d and 0.7 for a metal's p."}, "notes": ["Our DFT code projects the states on free atoms' orbitals, made orthogonal by Löwdin's method, and our own script averages over energy, so counts and shares are approximate.", "A shell's centre is the mean energy of the middle 80% of its filled states, over all its element's atoms, and its marks are the means around their 10% and 90% points. Its count includes its share of the bonds, so a formally empty shell has one too.", "Energies are from the valence-band top, and states are counted down to −17 eV. A shell may have gaps between its marks, so its centre is a mean and needn't be a level. Weight in a distant band can pull a mark far out, and the centre too.", "The shares of the highest filled and the lowest empty state are means over any states that are degenerate with them. Those within 0.3 eV can differ, since a flatter band nearby can outweigh that state.", "The rest of the states lies in shells that aren't named, such as most elements' outer s, or in no orbital, as between the atoms. Most metals' empty p shells aren't projected on, so their neighbours' counts and shares take in part of that weight.", "The empty d shell of Sr is projected on for the shares, and not for the counts.", "The d shell of Sr is wide enough to take in part of the neighbours' states, so its weight in the filled states can be too high.", "These states are calculated without spin–orbit coupling, which would split In 5p.", "The remaining notes are on the crystal's structure and ground state.", "The gap of a halide in r²SCAN+rVV10 is typically 25 to 35% too narrow, by our tests."], "structure": {"cell": {"a": 6.958, "c": 11.697}, "sites": [["Na", "2b", 0, 0, 0], ["Sr", "2c", "1/3", "2/3", 0.25], ["In", "2d", "2/3", "1/3", 0.25], ["Cl", "12i", 0.039, 0.3658, 0.6254]], "relaxed_in": "r²SCAN+rVV10", "starting_structure": "a calculated one from the Alexandria database"}, "values": {"filled_shells": {"In 5s": {"electrons_per_atom": 0.8, "centre_eV": -5.88, "lower_mark_eV": -13.9, "upper_mark_eV": -4.4}, "In 5p": {"electrons_per_atom": 1.4, "centre_eV": null, "lower_mark_eV": null, "upper_mark_eV": -2.2}, "Cl 3p": {"electrons_per_atom": 5.6, "centre_eV": -1.19, "lower_mark_eV": -2.8, "upper_mark_eV": -0.3}}, "shares_within_0.3_eV_of_the_valence_band_top_percent": {"Cl 3p": 99, "Sr 4d": 1, "the rest": 1}, "shares_within_0.3_eV_of_the_conduction_band_bottom_percent": {"In 5s": 47, "Cl 3p": 28, "Sr 4d": 2, "the rest": 22}, "shares_of_the_highest_filled_state_percent": {"Cl 3p": 100}, "shares_of_the_lowest_empty_state_percent": {"In 5s": 42, "Cl 3p": 23, "Sr 4d": 1, "the rest": 34}}, "ground_state": {"method": "r²SCAN+rVV10", "program": "our DFT code", "energy_above_hull_meV_per_atom": 37, "magnetic_order": "none"}, "notes_on_the_results": {"notes": ["Part of In 5p lies far down, among the s bands, which pull its lower mark down to −13.8 eV, and can pull its centre too, which comes out at −6.89 eV, so neither is given as a value."]}, "run_times": {"this_property": ["Our DFT code, r²SCAN+rVV10 single point with density of states, 2 runs (18 atoms, 48 k-points, 405-point k-mesh for the density of states): 12 to 14 s each on 16 vCPUs (AMD EPYC).", "Of these, the runs added for the analysis of the shells (methods run: r²SCAN+rVV10) used 3.2 vCPU-minutes.", "Of these, the runs added for the analysis of the band edges (methods run: r²SCAN+rVV10) used 3.7 vCPU-minutes.", "A calculation may also rest on runs that weren't added for it."]}}